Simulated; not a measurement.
{"formula": "Hg6TiP4Cl7", "space_group": "Pa-3", "property": "relaxed structure and formation energy", "method": {"name": "r²SCAN", "program": "dft", "known_error": "On oxides and halides in our tests, it missed measured formation enthalpies by 0.07 eV per atom and volumes by 1% on average. Its competing phases and elements may have used any of our builds. Put on one zero, their energies agreed within 0.13 meV per atom in nine of ten, but about one magnetic run in fifty ended in another state."}, "notes": ["A learned potential took the relaxation's first steps, and DFT finished it. No distortion of lower symmetry was looked for, except any that an order of spins or orbitals brings, so the crystal may be unstable against one.", "The values with spin–orbit coupling rest on a further run, with no atom moved and the spins started along c. All the others leave it out.", "The hull is built from a list of measured and predicted phases of these elements, in the same method. Most of those were relaxed by a learned potential and then loosely by DFT, which in a few left the potential's cell as it was.", "In our tests the cohesive energies of 22 transition metals missed by 0.4 eV per atom on average, and a compound carries its elements' errors in proportion.", "A label such as P1 counts that element's sites, in the structure's order.", "Our list of phases has no other structure of this formula, so none was compared.", "r²SCAN can choose the wrong magnetic order, or give one to a crystal that really has none."], "caution": "Some of these results are doubtful; see the notes after them.", "structure": {"cell": {"a": 11.863}, "sites": [["Hg", "24d", 0.0394, 0.1946, 0.6992], ["Ti", "4a", 0, 0, 0], ["P", "8c", 0.2304, 0.2304, 0.2304], ["P", "8c", 0.3383, 0.3383, 0.3383], ["Cl", "4b", 0.5, 0.5, 0.5], ["Cl", "24d", 0.0395, 0.544, 0.3047]], "relaxed_in": "r²SCAN", "before_relaxation": {"source": "a calculated one from the Materials Project", "space_group": "Pa-3", "cell": {"a": 12.047}, "sites": [["Hg", "24d", 0.04, 0.1932, 0.6991], ["Ti", "4a", 0, 0, 0], ["P", "8c", 0.2313, 0.2313, 0.2313], ["P", "8c", 0.3386, 0.3386, 0.3386], ["Cl", "4b", 0.5, 0.5, 0.5], ["Cl", "24d", 0.0382, 0.544, 0.3086]]}}, "values": {"formation_energy_eV_per_atom": -0.811, "energy_above_hull_meV_per_atom": 0, "cohesive_energy_eV_per_atom": 2.48, "band_gap_eV": 0.72, "gap_is_direct": false, "least_direct_gap_eV": 0.73, "density_g_per_cm3": 6.46, "volume_Å3_per_atom": 23.19, "magnetic_order": "antiferromagnetic", "kind_of_order_is_decided_in_this_method": true, "net_moment_μB_per_formula_unit": 0.0, "formation_energy_with_spin_orbit_eV_per_atom": -0.816, "band_gap_with_spin_orbit_eV": 0.71, "dimensions_of_bonding": 3, "is_polar": false, "nearest_neighbours_Å": {"P–P": 2.22, "Ti–Cl": 2.42, "Hg–P": 2.46, "P–Cl": 3.32}, "neighbours": {"Hg": "2 P at 2.46 Å (168° apart) and 5 Cl at 3.09 to 3.34 Å", "Ti": "6 Cl at 2.42 Å [TiCl₆ octahedron]", "P1": "1 P at 2.22 Å and 3 Hg at 2.46 Å", "P2": "1 P at 2.22 Å and 3 Hg at 2.46 Å", "Cl1": "2 P at 3.32 Å (180° apart)", "Cl2": "1 Ti at 2.42 Å and 4 Hg at 3.09 to 3.24 Å"}, "shortest_distances_of_other_pairs_Å": {"Hg–Hg": 3.89}, "lowest_mixture_of_other_formulas": [{"formula": "Hg7P4Cl6", "space_group": "Pa-3", "share_of_atoms": 0.337, "formation_energy_eV_per_atom": -0.541, "structure_is_by_analogy": true}, {"formula": "Hg2P3Cl", "space_group": "C2/c", "share_of_atoms": 0.286, "formation_energy_eV_per_atom": -0.294, "structure_is_from": "the Materials Project"}, {"formula": "TiCl4", "space_group": "P2_1/c", "share_of_atoms": 0.278, "formation_energy_eV_per_atom": -1.84, "structure_is_from": "the Materials Project"}, {"formula": "Hg", "share_of_atoms": 0.099}], "energy_above_that_mixture_meV_per_atom": -33}, "notes_on_the_results": {"notes": ["Through its 2 P and 5 Cl, Hg shares faces with 2 Hg, edges with 2 Hg and 2 Ti, and corners with 11 Hg. Through its 6 Cl, Ti shares edges with 12 Hg.", "The formation energy is relative to solid Hg, ω-Ti (lower in r²SCAN than its usual form), black P (measured enthalpies usually start from red P or else from white P, which lies higher) and Cl₂ molecules.", "The relaxed crystal is itself among the listed phases, one from the Materials Project, and the Materials Project or the COD lists a sample in its space group.", "The spins lie 8.4 Å or more apart and hardly couple, so they would be paramagnetic at all but the lowest temperatures.", "In its magnetic order, a distortion shifts atoms by up to 0.01 Å, which is averaged out in the structure that is given.", "The band gap is indirect, from X to a point near k = (0.5, 0.2, 0). The least direct gap lies at a point near k = (0.5, 0.2, 0). Here k is in the reciprocal axes of the conventional cell.", "Without a U, the gap in r²SCAN of a compound with moments on an open d shell can be several times too narrow."]}, "run_times": {"relaxation_and_ground_state": ["The learned potential PET-MAD, first guess at the structure, which DFT may not use (72 atoms): 20 s on 4 vCPUs (Intel Xeon).", "r²SCAN single point, 8 runs: from 20 s (72 atoms, 3×3×3 k-mesh, light settings) to 5.7 min (144 atoms, 8 k-points, spin-polarised, light settings) on 16 vCPUs (Intel Xeon), summing to 16 min.", "r²SCAN relaxation, 6 runs (spin-polarised): from 53 s (72 atoms, 32 k-points, 2 steps) to 11 min (144 atoms, 8 k-points, 5 steps) on 16 vCPUs (Intel Xeon), summing to 29 min.", "r²SCAN single point with band energies, 3 runs (72 atoms, spin-polarised): from 2.0 min (3×3×3 k-mesh, bands at 16 k-points) to 8.7 min (32 k-points, bands at 21 k-points) on 16 vCPUs, summing to 19 min.", "r²SCAN+SOC single point with band energies (72 atoms, 3×3×3 k-mesh, bands at 16 k-points): 27 min on 16 vCPUs (Intel Xeon).", "Together these used 24 vCPU-hours."]}}